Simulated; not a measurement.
{"formula": "GaSb", "space_group": "F-43m", "property": "point defect", "of": {"defect": "interstitial Ga"}, "method": {"name": "HSE06 supercell at one k-point, with the atoms relaxed from where r²SCAN+rVV10 left them after a search in PBEsol, and corrected for its size, with r²SCAN+rVV10's changes of energy in a larger supercell of 128 atoms", "program": "VASP 6.6.1, with our DFT code for the band gap and the permittivities, and pydefect 0.10.1 for the correction", "known_error": "This sort of defect wasn't checked systematically, but donors' levels deeper than 0.1 eV were 0.3 eV from measured ones on average, and anion vacancies' 0.5 eV; those tests had no larger supercell and no relaxation in the hybrid."}, "notes": ["Only the nearest neighbours are listed, so longer bonds may be left out.", "A shallow level's depth isn't the hybrid's own, since the model takes its mass and permittivity from the study in r²SCAN.", "The remaining notes are on the crystal's structure and ground state.", "Without spin–orbit coupling, a narrow gap in r²SCAN+rVV10 of a compound of Sb, Te, Hg or Tl can be too wide as well as too narrow.", "With spin–orbit coupling a gap in r²SCAN+rVV10 is usually too narrow, so it needn't be nearer the real one than the gap without."], "structure": {"cell": {"a": 6.104}, "sites": [["Ga", "4a", 0, 0, 0], ["Sb", "4c", 0.25, 0.25, 0.25]], "relaxed_in": "r²SCAN+rVV10", "starting_structure": "a calculated one from the Materials Project"}, "values": {"host_band_gap_eV": 0.87, "stable_charges": [1, 0], "transition_levels": [{"charges": "+1/0", "above_valence_band_eV": 0.87, "below_conduction_band_eV": 0.0, "kind": "shallow donor"}]}, "ground_state": {"method": "r²SCAN+rVV10", "program": "our DFT code", "energy_above_hull_meV_per_atom": 0, "magnetic_order": "none"}, "notes_on_the_results": {"notes": ["Charges from +3 to −1 were calculated, in a supercell of 54 atoms whose images lie 12.9 Å apart. There, at one mean-value k-point, away from Γ, VASP relaxed eleven defect structures with PBEsol, and then, with r²SCAN+rVV10, the best at each charge that the defect held. A relaxation stops, often at its first step in the second functional, once it is predicted to gain under 4 meV more in the first or 8 meV in the second, and that gain is counted. One that runs out of steps may have up to 50 meV left. The size correction (after Kumagai and Oba) uses a static permittivity of 16.2. Across a direct gap of only 0.52 eV that permittivity may be too large, and so the correction too small.", "VASP then relaxed the perfect cell and three of the defect's structures in HSE06, on the same lattice but without dispersion forces. The perfect cell's atoms hardly moved. The valence-band top is the perfect cell's highest level, moved by r²SCAN's step from its k-point to the true top, and the gap of 0.9 eV is HSE06's by our DFT code. These values leave out spin–orbit coupling, which narrows the ground state's gap by 0.22 eV.", "With r²SCAN+rVV10, VASP also relaxed the states that are stable or nearly so in a larger supercell, of 128 atoms whose images lie 17.3 Å apart, and corrected them likewise. That changed their energies by +0.01 eV at +1. HSE06 wasn't run in that cell, and its energies at those charges are given the same changes.", "As the Fermi level rises through the gap, the defect's charge goes from +1 to 0. (+1/0) is shallow: no deeper state of its electron was found, and a hydrogen-like model with a calculated band mass of 0.056 free-electron masses binds it by under 0.01 eV. No negative state was found to be stable in the gap.", "Counting from the valence-band top, the study from r²SCAN+rVV10's energies, in the same gap, has (+1/0) shallow, under 0.01 eV from the conduction-band bottom by a hydrogen-like model.", "At a charge of +1, it has 4 Ga at 2.73 to 2.79 Å and 6 Sb at 3.05 to 3.12 Å.", "The defect's own relaxation in HSE06 gained 0.00 eV at +1, 0.00 eV at 0 and 0.01 eV at −1."]}, "run_times": {"this_property": ["Our DFT code, r²SCAN single point, 2 runs (2 atoms): 3 s (6×6×6 k-mesh) and 4 s (9×9×9 k-mesh) on 4 vCPUs (AMD EPYC).", "Our DFT code, r²SCAN single point with band energies, 3 runs (2 atoms, 7×7×7 k-mesh): from 3 s (bands at 9 k-points) to 5 s (bands at 83 k-points) on 4 vCPUs (AMD EPYC), summing to 12 s.", "Our DFT code, HSE06 single point with band energies (2 atoms, 7×7×7 k-mesh, bands at 3 k-points): 19 s on 16 vCPUs (AMD EPYC).", "Our DFT code, r²SCAN DFPT Γ-point phonons, permittivity and Born charges with their ground state (2 atoms, 9×9×9 k-mesh, 9×9×9 k-mesh for the density and further k-points of its own for the field's response): 13 s on 4 vCPUs (AMD EPYC).", "pydefect, finite-size charge corrections, 15 runs: 2 to 3 s each on 4 vCPUs, summing to 31 s.", "Its runs, timed or not, include those on the perfect crystal, and the semilocal search for the defect's structures."]}}